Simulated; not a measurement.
{"material": "amorphous SiO₂/largely crystalline HfO₂ with an oxide layer of 75% P and 25% Ge", "family": "dipole layers between amorphous silica and largely crystalline hafnia", "design": {"dopant": "P", "codopant": "Ge", "share": 25}, "added_cations_1e14_per_cm2": {"Ge": 1.81, "P": 5.44}, "method": "Learned potentials made this structure. NEP89 quenched the two films, and PET-MAD relaxed them, and then, with every mass set to 25 u, melted the middle of the stack at 5000 K, held it at 3200 K for 4.5 ps, cooled it to 1400 K in 9 ps and then to 100 K, and relaxed it. r²SCAN at 500 eV (PAW, Γ point, dipole correction) then relaxed it for up to 12 steps, towards 0.12 eV/Å. Atoms tagged 0 stayed where the potentials put them, and those tagged 2 moved as one body. The undoped stacks' and crystalline oxides' values were calculated beforehand in the DFT code, with the same PAW files. A threshold shift is the vacuum step of a blank, which is the same stack with a layer of HfO₂, less this stack's. In trials with P alone, no chain of bonds joined the silica to the hafnia in 3 of 16 cells. The shift of such a cell is that of two separate faces with the oxide between them, and not of a bonded gate stack.", "check_against_measurements": "This method missed its check: for six elements, differences between mean shifts were 0.32 V off, where 0.25 was allowed and predicting no change gives 0.44. That supports a large change's direction, and not its size. The other quantities are unchecked. No measured shift was compared for Ge. No measured shift was compared for P.", "limits": "There is no silicon channel, gate metal or fixed charge, and the layer was put at the interface by hand. The potentials have no explicit long-range electrostatics. PET-MAD's energies favour large dipoles more than r²SCAN's do, so it probably exaggerates differences between layers. The slab's free faces can set its gap. The melt's height is fixed by an assumed volume for each oxide, which the added thickness mostly repeats.", "note": "This is one small glass. Its step scatters from glass to glass by 0.6 to 1.2 V, depending on the layer, so only the mean of many is a prediction. A state's shares are as the DFT code divides it among the atoms, and another division would give other shares.", "zero_of_the_shifts": "The blank only adds HfO₂ to HfO₂, which should shift nothing, yet its vacuum step lies 0.26 ± 0.05 V from that of the stack with no layer, for an unknown cause. So the zero of these shifts is unsure by about that much, and those from the blank were mostly more negative than the measured ones. This layer's mean shift is negative from the blank and positive from the stack with no layer, so the calculation doesn't show which way it moves a threshold.", "threshold_shift_of_all_cells_V": {"mean": -0.185, "standard_error": 0.107, "cells": 119, "mean_from_the_stack_with_no_layer": 0.08}, "r2SCAN": {"vacuum_step_hafnia_less_silica_eV": -1.312, "slab_gap_eV": 4.119, "highest_filled_state_shares": {"O": 0.94, "Si": 0.01, "Hf": 0.04, "P": 0.0, "Ge": 0.0}, "lowest_empty_state_shares": {"O": 0.45, "Si": 0.0, "Hf": 0.54, "P": 0.0, "Ge": 0.0}, "threshold_shift_V": 0.035, "largest_force_left_eV_per_angstrom": 0.058, "dopants": {"Ge": {"effective_coordination_number": 4.34, "oxygen_bond_angstrom": 1.776, "share_of_its_oxygens_on_Si": 0.0, "share_of_its_oxygens_on_Hf": 0.56}, "P": {"effective_coordination_number": 3.93, "oxygen_bond_angstrom": 1.533, "share_of_its_oxygens_on_Si": 0.3, "share_of_its_oxygens_on_Hf": 0.48}}, "Si_O_Si_bridges": 42, "oxygens_on_one_Si": 12, "O_O_bonds": 0}, "structure_from_the_learned_potentials": {"cell_angstrom": [10.5, 10.5, 30.0], "elements": "O O O O O O Si O Si Si Si O O O O O Si Si Si O O O O O O Si Si Si O O O Si O O O O Si O O O O Si O O O O Si Si O O Si Si O O Si O O O O O Si Si Si Si O O O Si O O O Si O O Hf O O Hf Hf Hf O O O Hf O O O O Hf O O O Hf O O Hf O O O O Hf O Hf O O Hf O O O O O O Hf Hf Hf O Hf Hf O O O Hf Hf O Hf O O O Hf O Hf O O O O O O O O Hf Hf O O Hf O O O O O O O O O O O P O Ge O O O P P P O O P O O P Ge", "tags": "010001100100101110101101100111011110100001101111011100001100000110101010222211121121122122122121222111221222211122111111122211121211212121222211111111111111111111111111111", "positions_angstrom": [[2.609, 7.785, 8.185], [6.454, 5.396, 11.419], [5.663, 5.964, 8.402], [4.306, 8.141, 6.237], [8.296, 1.01, 6.073], [6.524, 8.023, 11.702], [9.599, 0.31, 12.031], [8.242, 5.737, 7.397], [5.286, 4.387, 8.336], [8.811, 3.093, 11.137], [10.488, 8.053, 6.351], [6.395, 3.799, 7.326], [2.44, 3.991, 12.458], [2.153, 3.563, 5.617], [5.094, 3.815, 9.8], [1.54, 9.987, 8.778], [1.848, 5.188, 11.652], [8.825, 5.439, 5.91], [1.309, 8.387, 8.902], [3.838, 4.085, 7.674], [4.61, 0.795, 10.2], [2.7, 6.585, 11.807], [0.274, 1.742, 5.907], [9.235, 1.861, 12.054], [6.599, 8.684, 16.938], [6.728, 1.001, 6.404], [0.624, 3.317, 6.151], [5.178, 8.109, 16.443], [7.791, 6.879, 9.677], [10.301, 0.035, 10.617], [6.477, 1.127, 8.032], [5.722, 0.234, 9.164], [8.842, 4.29, 12.222], [6.904, 10.088, 10.086], [5.342, 3.165, 12.319], [6.797, 8.0, 7.421], [0.742, 3.516, 9.297], [1.538, 8.068, 5.833], [9.853, 0.628, 8.101], [2.889, 5.972, 6.162], [6.051, 10.086, 5.98], [2.221, 8.136, 11.745], [1.276, 1.992, 9.516], [4.785, 4.361, 5.257], [3.28, 1.17, 12.481], [1.516, 4.705, 10.103], [4.168, 0.167, 11.659], [0.489, 0.597, 9.259], [9.567, 6.902, 5.613], [9.732, 3.47, 9.897], [6.846, 9.606, 11.636], [7.308, 6.724, 11.207], [9.976, 4.324, 5.581], [4.895, 9.647, 8.301], [7.15, 6.618, 8.214], [6.222, 2.207, 5.42], [3.379, 9.218, 11.482], [1.167, 8.081, 10.492], [7.487, 4.775, 5.148], [0.604, 3.731, 7.705], [3.409, 4.463, 6.14], [5.507, 8.925, 6.983], [6.265, 3.812, 5.706], [6.024, 3.85, 11.108], [5.615, 10.324, 12.394], [0.049, 7.833, 8.003], [4.786, 4.134, 16.668], [2.859, 7.511, 6.601], [7.317, 2.983, 10.618], [9.984, 9.557, 6.002], [8.307, 9.888, 12.286], [9.77, 0.587, 6.494], [8.923, 3.62, 22.838], [1.93, 8.871, 22.845], [7.174, 10.284, 23.324], [3.674, 1.225, 24.852], [0.512, 2.323, 20.654], [3.785, 2.859, 13.484], [2.492, 2.287, 21.03], [5.425, 2.372, 24.426], [2.614, 2.323, 18.995], [0.514, 7.758, 20.447], [3.679, 8.916, 24.804], [4.468, 2.537, 17.976], [6.064, 1.318, 17.487], [1.927, 6.149, 23.036], [7.176, 6.475, 24.848], [10.422, 4.901, 21.109], [7.175, 5.034, 23.322], [1.926, 3.621, 22.841], [0.397, 5.697, 12.338], [5.428, 3.618, 22.839], [3.675, 10.284, 23.327], [8.666, 6.724, 12.159], [8.925, 8.869, 22.842], [8.502, 9.123, 16.49], [0.177, 6.475, 24.85], [5.424, 0.897, 23.038], [7.176, 1.226, 24.848], [0.031, 5.908, 18.36], [6.998, 5.758, 19.271], [0.894, 1.154, 16.644], [8.924, 2.372, 24.423], [3.677, 3.667, 24.797], [8.589, 6.997, 20.117], [1.928, 7.62, 24.428], [1.926, 0.899, 23.037], [0.175, 1.227, 24.85], [3.677, 6.473, 24.848], [7.328, 2.14, 20.881], [4.343, 4.77, 14.33], [3.703, 3.865, 21.143], [0.176, 10.286, 23.326], [3.676, 5.034, 23.322], [9.064, 9.017, 20.543], [1.367, 10.215, 18.969], [5.666, 3.375, 20.828], [5.807, 0.413, 15.67], [7.242, 4.739, 21.132], [5.122, 1.857, 14.673], [9.047, 1.601, 19.171], [5.426, 7.621, 24.424], [1.926, 2.372, 24.426], [0.175, 8.917, 24.801], [7.0, 0.672, 19.412], [3.192, 0.335, 21.168], [9.345, 4.614, 16.509], [8.925, 0.896, 23.035], [1.938, 9.326, 20.596], [5.424, 8.869, 22.839], [0.558, 1.472, 18.659], [7.465, 10.054, 21.058], [5.426, 6.146, 23.033], [5.634, 4.248, 19.036], [7.173, 8.918, 24.798], [5.773, 7.246, 19.699], [7.176, 3.668, 24.8], [2.249, 2.392, 14.912], [0.173, 3.668, 24.797], [0.175, 5.036, 23.323], [8.926, 7.621, 24.427], [8.926, 6.148, 23.036], [0.084, 10.136, 21.249], [9.094, 3.106, 20.722], [8.593, 9.572, 18.598], [6.728, 4.9, 15.132], [0.162, 0.126, 13.265], [7.76, 0.059, 15.442], [9.32, 5.476, 14.282], [0.425, 3.47, 17.997], [5.063, 6.573, 15.886], [1.483, 8.545, 13.226], [10.475, 9.119, 15.272], [5.147, 1.768, 19.741], [4.691, 9.226, 15.408], [5.205, 5.054, 15.515], [3.441, 1.099, 16.69], [10.218, 6.284, 20.101], [2.1, 10.376, 14.857], [5.471, 9.7, 19.304], [7.438, 6.057, 17.44], [0.88, 9.617, 14.198], [9.453, 5.56, 12.807], [4.802, 8.354, 19.278], [8.43, 7.462, 15.462], [3.559, 8.204, 20.142], [9.904, 4.544, 17.912], [8.78, 4.316, 19.002], [4.275, 8.039, 17.828], [2.17, 1.2, 15.816], [8.139, 5.8, 15.801]]}, "structure_after_r2SCAN": {"cell_angstrom": [10.5, 10.5, 30.0], "elements": "O O O O O O Si O Si Si Si O O O O O Si Si Si O O O O O O Si Si Si O O O Si O O O O Si O O O O Si O O O O Si Si O O Si Si O O Si O O O O O Si Si Si Si O O O Si O O O Si O O Hf O O Hf Hf Hf O O O Hf O O O O Hf O O O Hf O O Hf O O O O Hf O Hf O O Hf O O O O O O Hf Hf Hf O Hf Hf O O O Hf Hf O Hf O O O Hf O Hf O O O O O O O O Hf Hf O O Hf O O O O O O O O O O O P O Ge O O O P P P O O P O O P Ge", "tags": "010001100100101110101101100111011110100001101111011100001100000110101010222211121121122122122121222111221222211122111111122211121211212121222211111111111111111111111111111", "positions_angstrom": [[2.609, 7.785, 8.185], [6.483, 5.326, 11.416], [5.663, 5.964, 8.402], [4.306, 8.141, 6.237], [8.296, 1.01, 6.073], [6.563, 7.959, 11.71], [9.62, 0.247, 12.014], [8.242, 5.737, 7.397], [5.286, 4.387, 8.336], [8.838, 3.055, 11.152], [10.488, 8.053, 6.351], [6.395, 3.799, 7.326], [2.494, 3.92, 12.453], [2.153, 3.563, 5.617], [5.124, 3.779, 9.787], [1.546, 9.97, 8.771], [1.897, 5.107, 11.634], [8.825, 5.439, 5.91], [1.31, 8.373, 8.903], [3.838, 4.085, 7.674], [4.628, 0.766, 10.214], [2.723, 6.517, 11.79], [0.274, 1.742, 5.907], [9.293, 1.803, 12.023], [6.624, 8.566, 16.931], [6.728, 1.001, 6.404], [0.624, 3.317, 6.151], [5.217, 7.96, 16.43], [7.802, 6.843, 9.677], [10.301, -0.04, 10.593], [6.477, 1.127, 8.032], [5.733, 0.22, 9.166], [8.816, 4.19, 12.308], [6.908, 10.04, 10.076], [5.378, 3.056, 12.287], [6.797, 8.0, 7.421], [0.764, 3.502, 9.296], [1.538, 8.068, 5.833], [9.853, 0.628, 8.101], [2.889, 5.972, 6.162], [6.051, 10.086, 5.98], [2.247, 8.065, 11.724], [1.256, 1.966, 9.517], [4.785, 4.361, 5.257], [3.288, 1.079, 12.488], [1.615, 4.65, 10.073], [4.184, 0.096, 11.651], [0.486, 0.568, 9.255], [9.567, 6.902, 5.613], [9.778, 3.527, 9.955], [6.862, 9.544, 11.624], [7.335, 6.655, 11.209], [9.976, 4.324, 5.581], [4.895, 9.647, 8.301], [7.15, 6.618, 8.214], [6.222, 2.207, 5.42], [3.4, 9.148, 11.45], [1.179, 8.032, 10.485], [7.487, 4.775, 5.148], [0.604, 3.731, 7.705], [3.409, 4.463, 6.14], [5.507, 8.925, 6.983], [6.265, 3.812, 5.706], [6.056, 3.78, 11.093], [5.624, 10.242, 12.389], [0.049, 7.833, 8.003], [4.897, 3.963, 16.642], [2.859, 7.511, 6.601], [7.359, 2.931, 10.595], [9.984, 9.557, 6.002], [8.318, 9.844, 12.274], [9.77, 0.587, 6.494], [9.019, 3.413, 22.824], [2.026, 8.664, 22.831], [7.269, 10.077, 23.309], [3.769, 1.018, 24.838], [0.599, 2.141, 20.644], [3.833, 2.763, 13.475], [2.576, 2.111, 21.016], [5.521, 2.165, 24.412], [2.692, 2.141, 18.987], [0.591, 7.576, 20.442], [3.774, 8.709, 24.789], [4.565, 2.369, 17.973], [6.119, 1.139, 17.468], [2.022, 5.942, 23.021], [7.272, 6.268, 24.834], [10.508, 4.718, 21.088], [7.271, 4.827, 23.308], [2.022, 3.414, 22.827], [0.41, 5.566, 12.266], [5.524, 3.411, 22.825], [3.77, 10.077, 23.313], [8.702, 6.631, 12.15], [9.021, 8.662, 22.828], [8.526, 9.009, 16.479], [0.272, 6.268, 24.836], [5.52, 0.69, 23.024], [7.271, 1.019, 24.834], [0.103, 5.742, 18.34], [7.076, 5.567, 19.251], [0.976, 1.002, 16.633], [9.02, 2.165, 24.409], [3.772, 3.46, 24.783], [8.667, 6.806, 20.091], [2.023, 7.413, 24.414], [2.021, 0.692, 23.023], [0.27, 1.02, 24.836], [3.773, 6.266, 24.834], [7.419, 1.942, 20.865], [4.42, 4.645, 14.325], [3.797, 3.681, 21.137], [0.271, 10.079, 23.312], [3.771, 4.827, 23.308], [9.136, 8.823, 20.548], [1.421, 10.025, 18.936], [5.761, 3.173, 20.815], [5.82, 0.261, 15.637], [7.335, 4.538, 21.117], [5.159, 1.727, 14.654], [9.14, 1.437, 19.147], [5.522, 7.414, 24.41], [2.021, 2.165, 24.412], [0.27, 8.71, 24.787], [7.076, 0.465, 19.407], [3.261, 0.147, 21.138], [9.418, 4.461, 16.484], [9.021, 0.689, 23.021], [2.009, 9.154, 20.562], [5.519, 8.662, 22.825], [0.644, 1.306, 18.644], [7.548, 9.868, 21.062], [5.522, 5.939, 23.019], [5.721, 4.045, 19.021], [7.269, 8.71, 24.784], [5.823, 7.033, 19.66], [7.271, 3.461, 24.786], [2.318, 2.28, 14.923], [0.268, 3.461, 24.783], [0.271, 4.829, 23.309], [9.022, 7.414, 24.412], [9.022, 5.941, 23.022], [0.16, 9.947, 21.236], [9.169, 2.918, 20.698], [8.619, 9.421, 18.606], [6.816, 4.771, 15.102], [0.191, 0.038, 13.236], [7.772, -0.087, 15.403], [9.433, 5.44, 14.286], [0.499, 3.303, 17.969], [5.136, 6.414, 15.905], [1.5, 8.451, 13.2], [10.501, 9.03, 15.242], [5.217, 1.579, 19.734], [4.716, 9.052, 15.376], [5.298, 4.907, 15.506], [3.515, 0.922, 16.658], [10.302, 6.101, 20.078], [2.141, 10.264, 14.813], [5.543, 9.498, 19.323], [7.498, 5.888, 17.428], [0.903, 9.525, 14.169], [9.489, 5.468, 12.805], [4.861, 8.16, 19.267], [8.47, 7.341, 15.495], [3.623, 8.007, 20.139], [9.977, 4.377, 17.888], [8.852, 4.144, 18.975], [4.319, 7.888, 17.818], [2.241, 1.063, 15.795], [8.221, 5.662, 15.797]]}, "run_times": ["melt and quench of 2 cells with the learned potential PET-MAD, 64 runs (171 atoms): 2,592 to 8,457 s each on 4 vCPUs (AMD EPYC, Intel Xeon).", "r²SCAN relaxation, 127 runs (171 atoms): 116 to 1,870 s each on 16 vCPUs (AMD EPYC, Intel Xeon).", "HSE06 single point, 4 runs (171 atoms): 499 to 594 s each on 16 vCPUs (AMD EPYC)."]}